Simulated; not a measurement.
{"formula": "SrMgAl", "space_group": "Pnma", "property": "relaxed structure and formation energy", "method": {"name": "r²SCAN", "program": "dft", "known_error": "On alloys and other crystals with few anions or none in our tests, it missed measured formation enthalpies by 0.05 eV per atom and volumes by 1.5% on average. Its competing phases and elements may have used any of our builds. Put on one zero, their energies agreed within 0.13 meV per atom in nine of ten, but about one magnetic run in fifty ended in another state."}, "notes": ["A learned potential took the relaxation's first steps, and DFT finished it. No distortion of lower symmetry was looked for, except any that an order of spins or orbitals brings, so the crystal may be unstable against one.", "The hull is built from a list of measured and predicted phases of these elements, in the same method. Most of those were relaxed by a learned potential and then loosely by DFT, which in a few left the potential's cell as it was.", "The states at the Fermi level are averaged over about 0.1 eV.", "The formation energy is relative to fcc Sr (ferromagnetic in r²SCAN, unlike the real metal; the moments lower that metal by about 8 meV per Sr atom), hcp Mg and fcc Al."], "values": {"formation_energy_eV_per_atom": -0.159, "energy_above_hull_meV_per_atom": 47, "cohesive_energy_eV_per_atom": 2.52, "band_gap_eV": 0.0, "states_at_fermi_level_per_eV_per_atom": 0.75, "unenhanced_sommerfeld_coefficient_mJ_per_K2_per_mol_of_atoms": 1.77, "density_g_per_cm3": 2.66, "volume_Å3_per_atom": 28.85, "magnetic_order": "none", "dimensions_of_bonding": 3, "is_polar": false, "nearest_neighbours_Å": {"Mg–Al": 2.91, "Sr–Al": 3.45}, "neighbours": {"Sr": "6 Al at 3.45 to 3.92 Å, 6 Mg at 3.47 to 3.82 Å and 4 Sr (2 at 4.13 and 2 at 4.19 Å)", "Mg": "4 Al (2 at 2.91, 1 at 2.99 and 1 at 3.01 Å), 6 Sr at 3.47 to 3.82 Å and 2 Mg at 3.82 Å", "Al": "4 Mg (2 at 2.91, 1 at 2.99 and 1 at 3.01 Å) and 6 Sr at 3.45 to 3.92 Å"}, "lowest_mixture_of_other_formulas": [{"formula": "SrAl2", "space_group": "Imma", "share_of_atoms": 0.5, "formation_energy_eV_per_atom": -0.3, "structure_is_from": "the Materials Project"}, {"formula": "SrMg2", "space_group": "P6_3/mmc", "share_of_atoms": 0.5, "formation_energy_eV_per_atom": -0.111, "structure_is_from": "the Materials Project"}], "energy_above_that_mixture_meV_per_atom": 47}, "structure": {"cell": {"a": 8.135, "b": 4.949, "c": 8.6}, "sites": [["Sr", "4c", 0.0041, 0.25, 0.1921], ["Mg", "4c", 0.1616, 0.25, 0.5717], ["Al", "4c", 0.2956, 0.25, 0.8973]], "relaxed_in": "r²SCAN", "before_relaxation": {"source": "a calculated one from the Alexandria database", "space_group": "Pnma", "cell": {"a": 8.114, "b": 4.947, "c": 8.63}, "sites": [["Sr", "4c", 0.0051, 0.25, 0.1912], ["Mg", "4c", 0.1622, 0.25, 0.5704], ["Al", "4c", 0.2946, 0.25, 0.895]]}}, "notes_on_the_results": {"notes": ["Another structure of this formula, one from Alexandria in space group Imma, lies 11 meV per atom below the crystal. That structure has a formation energy of −0.170 eV per atom and 26.9 Å³ per atom, and is listed with 6 atoms in its primitive cell. On its own mesh of k-points, that structure's gap is zero in r²SCAN.", "No lower state came from starting with parallel or opposed spins."]}, "run_times": {"relaxation_and_ground_state": ["The learned potential PET-MAD, first guess at the structure, which DFT may not use (12 atoms): 7 s on 4 vCPUs (AMD EPYC).", "r²SCAN single point, 9 runs (12 atoms): from 8 s (108 k-points, light settings) to 50 s (240 k-points) on 4 vCPUs (Intel Xeon), summing to 3.4 min.", "r²SCAN single point, 3 runs (spin-polarised, light settings): from 11 s (24 atoms, 48 k-points) to 30 s (12 atoms, 90 k-points) on 16 vCPUs (Intel Xeon), summing to 58 s.", "r²SCAN relaxation (12 atoms, 128 k-points, 5 steps): 13 s on 16 vCPUs (Intel Xeon).", "r²SCAN single point with band energies (12 atoms, 128 k-points, bands at 137 k-points): 9 s on 16 vCPUs (Intel Xeon).", "Together these used 35 vCPU-minutes."]}}